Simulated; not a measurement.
{"formula": "Y12Ni6Bi", "space_group": "Im-3", "property": "magnetic ordering temperature, exchange couplings and magnons", "method": {"name": "r²SCAN linear response, with a classical Monte Carlo", "program": "The DFT code and UppASD 6.0.2"}, "notes": ["The spins are turned slightly, with all the electrons free to relax, and the energy is mapped on E = −Σ J e·e over pairs of unit vectors, so a positive J favours parallel spins.", "The Curie–Weiss temperature is much rougher than an ordering temperature, and can have the wrong sign where couplings compete.", "A coupling's neighbours are the number of such pairs that an atom of its first site has, on average.", "The values leave out spin–orbit coupling."], "caution": "Some of these results are doubtful; see the notes after them.", "values": {"curie_temperature_K": 5.8, "mean_field_temperature_K": 7.3, "curie_weiss_temperature_K": 7.3, "model_keeps_the_order": true, "magnon_bandwidth_meV": 23, "mean_spins_with_what_they_induce_μB": {"Ni": 0.23}, "chief_couplings": [{"pair": "Ni–Ni", "distance_Å": 2.35, "neighbours": 1, "J_meV": 0.73}, {"pair": "Ni–Ni", "distance_Å": 3.89, "neighbours": 4, "J_meV": -0.07}, {"pair": "Ni–Ni", "distance_Å": 6.18, "neighbours": 4, "J_meV": -0.02}, {"pair": "Ni–Ni", "distance_Å": 6.25, "neighbours": 8, "J_meV": 0.03}, {"pair": "Ni–Ni", "distance_Å": 7.36, "neighbours": 4, "J_meV": 0.02}, {"pair": "Ni–Ni", "distance_Å": 7.88, "neighbours": 8, "J_meV": 0.04}]}, "structure": {"cell": {"a": 9.775}, "sites": [["Y", "24g", 0, 0.1899, 0.3076], ["Ni", "12e", 0.1204, 0, 0.5], ["Bi", "2a", 0, 0, 0]], "relaxed_in": "r²SCAN", "starting_structure": "a calculated one from the Alexandria database"}, "ground_state": {"method": "r²SCAN", "program": "dft", "energy_above_hull_meV_per_atom": 0, "magnetic_order": "ferromagnetic", "kind_of_order_is_decided_in_this_method": false}, "notes_on_the_results": {"notes": ["No d or f shell in it has a moment of over 0.25 μB, so the model takes the atoms with the largest moments for its spins. Such moments needn't act as rigid spins, so its temperatures may be far off.", "In this calculation it is a metal.", "All of one atom's couplings add up to: Ni +1.89 meV. The model fades them out between 12 and 24 Å, and each sum is of the faded ones, though the chief couplings are given whole. Couplings that aren't listed change these sums markedly.", "In the model this order is stable against every small turn, so no spiral, canting or other order lies lower.", "Moments this small change their size as they turn, which the model leaves out, so the temperatures may be wrong by a factor of two or more.", "The magnons are from linear spin-wave theory without anisotropy, and the stiffness D of ħω = Dq² is 239 meV Å². That is an exchange stiffness A of 0.28 pJ/m. But the long waves depend too much on distant couplings for that to be given as a value. The higher magnons would be broadened by the electrons' spin flips. The model holds these small moments at a fixed size, so its magnons may be far off.", "The response is on a k-mesh of 216 points, with a smearing of 0.1 eV.", "A metal's distant couplings converge slowly. In our test on 142 metals of up to 16 atoms, by the force theorem, a k-mesh 1.5 times as fine, with the couplings faded out by 36 Å, changed the mean-field temperature by a median 1%. It changed those stiffnesses and magnon speeds that we would give as values by a median 3%, and one in ten by over 14%, and it reversed the order's stability against small turns in 9 of the metals.", "The remaining notes are on the crystal's structure and ground state.", "The magnetic order is undecided, since the lowest states are too close to rank with confidence. DFT often gives a metal weak moments that the real one lacks, so this one's may not be real."]}, "run_times": {"this_property": ["r²SCAN single point (19 atoms, 32 k-points, spin-polarised, light settings): 24 s on 4 vCPUs (AMD EPYC).", "r²SCAN single point with exchange couplings (19 atoms, 6×6×6 k-mesh, spin-polarised): 19 min on 16 vCPUs (Intel Xeon).", "UppASD, classical Heisenberg Monte Carlo temperature scan with the model's ground state and spin waves (6 spins and 2,283 couplings per cell, supercells of some thousands of spins): 3.8 min on 2 vCPUs (AMD EPYC).", "Together these used 5.2 vCPU-hours."]}}